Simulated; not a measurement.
{"series": "on several surfaces: SiMe₂(NMe₂)₂ dissociates at its bond to NMe₂", "what_changes": "the surface", "about": "These values are gathered from the members' own records, and the series may have further members that aren't given here. A pair of members is compared in the methods that have both. The methods disagree on it if two put it in opposite orders, each by more than any stated margin, and it's otherwise too close to tell if one is within that margin. Signs are counted likewise. A percentage is null where the mean size is within the margin. Agreement between methods doesn't show that they're right.", "quantities": [{"quantity": "the barrier from the lowest earlier minimum on the surface to the saddle, in eV", "methods_and_checks": [{"for": ["bare TiN(100)"], "about": "Plane-wave PAW DFT on slabs in the DFT code, with no zero-point terms. A learned potential proposed the structures, r²SCAN+rVV10 converged them, and any other method is a single point on those. This sort of step missed our check against measurements. Against 10 barriers from the gas to the dissociation of H₂, CH₄ and NH₃ on elemental metals, derived from experiments, r²SCAN+rVV10 was off by 0.34 eV on average (55% of their mean size), and too low in 9. Of 24 differences over 0.3 eV between those cases, r²SCAN+rVV10 had the right sign in 24, and was off by 0.26 eV (35%) on average. Most of the references are for a rigid face, where ours relaxes. That of H₂ on Ru is on the way in from the gas, where ours is a later saddle. No precursor was checked. RPBE has no dispersion term, so can put a state that dispersion binds, as it does a large adsorbed molecule, far too high. The methods' agreement is therefore also counted without it."}, {"for": ["bare monoclinic HfO₂(-111)", "bare α-Al₂O₃(0001)"], "about": "Plane-wave PAW DFT on slabs in the DFT code, with no zero-point terms. A learned potential proposed the structures, r²SCAN+rVV10 converged them, and any other method is a single point on those. This sort of step missed our check against measurements. Against 2 measured activation energies of water's and methanol's sticking on Si(001), with zero-point terms added, r²SCAN+rVV10 was off by 0.45 eV on average (123% of their mean size), and too low in each. On the same structures the error was 0.27 eV (74%) in HSE06-D3(BJ), 0.33 eV (92%) in rev-vdW-DF2, 0.15 eV (40%) in RPBE. An apparent activation energy of sticking is only a rough measure of the saddle's energy from the gas. No precursor was checked. RPBE has no dispersion term, so can put a state that dispersion binds, as it does a large adsorbed molecule, far too high. The methods' agreement is therefore also counted without it."}], "members": [{"member": "bare TiN(100)", "note": "Its own record lists a doubt. The program warned of one of its states in rev-vdW-DF2 and RPBE.", "r²SCAN+rVV10": 0.41, "rev-vdW-DF2": 0.45, "RPBE": 0.74}, {"member": "bare monoclinic HfO₂(-111)", "r²SCAN+rVV10": 0.48, "HSE06-D3(BJ)": 0.48, "rev-vdW-DF2": 0.44, "RPBE": 0.59, "ωB97M-V": 0.48}, {"member": "bare α-Al₂O₃(0001)", "r²SCAN+rVV10": 0.47, "HSE06-D3(BJ)": 0.53, "rev-vdW-DF2": 0.42, "RPBE": 0.61, "ωB97M-V": 0.47}], "agreement": {"margin": 0.03, "all methods but RPBE": {"on_each_member's_sign": {"agree": 3, "disagree": 0}, "on_each_pair's_order": {"agree": 0, "disagree": 0, "too_close_to_tell": 3}}, "all methods": {"on_each_member's_sign": {"agree": 3, "disagree": 0}, "on_each_pair's_order": {"agree": 0, "disagree": 2, "too_close_to_tell": 1}}, "rev-vdW-DF2 against r²SCAN+rVV10": {"on_each_member's_sign": {"agree": 3, "disagree": 0}, "on_each_pair's_order": {"agree": 0, "disagree": 0, "too_close_to_tell": 3}, "mean_difference": -0.0167, "mean_absolute_difference_as_percent_of_the_mean_size": 9.6, "mean_absolute_difference_in_changes_between_members_as_percent_of_their_mean_size": 128.6}, "HSE06-D3(BJ) against r²SCAN+rVV10": {"on_each_member's_sign": {"agree": 2, "disagree": 0}, "on_each_pair's_order": {"agree": 0, "disagree": 0, "too_close_to_tell": 1}, "mean_difference": 0.03, "mean_absolute_difference_as_percent_of_the_mean_size": 6.3, "mean_absolute_difference_in_changes_between_members_as_percent_of_their_mean_size": null}, "ωB97M-V against r²SCAN+rVV10": {"on_each_member's_sign": {"agree": 2, "disagree": 0}, "on_each_pair's_order": {"agree": 0, "disagree": 0, "too_close_to_tell": 1}, "mean_difference": 0.0, "mean_absolute_difference_as_percent_of_the_mean_size": 0.0, "mean_absolute_difference_in_changes_between_members_as_percent_of_their_mean_size": null}, "RPBE against r²SCAN+rVV10": {"on_each_member's_sign": {"agree": 3, "disagree": 0}, "on_each_pair's_order": {"agree": 0, "disagree": 2, "too_close_to_tell": 1}, "mean_difference": 0.193, "mean_absolute_difference_as_percent_of_the_mean_size": 42.6, "mean_absolute_difference_in_changes_between_members_as_percent_of_their_mean_size": 314.3}}}, {"quantity": "the largest rise on the whole way from the reactants to the products, any desorption included, in eV", "methods_and_checks": [{"for": ["bare TiN(100)"], "about": "Plane-wave PAW DFT on slabs in the DFT code, with no zero-point terms. A learned potential proposed the structures, r²SCAN+rVV10 converged them, and any other method is a single point on those. This sort of step missed our check against measurements. Against 10 barriers from the gas to the dissociation of H₂, CH₄ and NH₃ on elemental metals, derived from experiments, r²SCAN+rVV10 was off by 0.34 eV on average (55% of their mean size), and too low in 9. Of 24 differences over 0.3 eV between those cases, r²SCAN+rVV10 had the right sign in 24, and was off by 0.26 eV (35%) on average. Most of the references are for a rigid face, where ours relaxes. That of H₂ on Ru is on the way in from the gas, where ours is a later saddle. No precursor was checked. RPBE has no dispersion term, so can put a state that dispersion binds, as it does a large adsorbed molecule, far too high. The methods' agreement is therefore also counted without it."}, {"for": ["bare monoclinic HfO₂(-111)", "bare α-Al₂O₃(0001)"], "about": "Plane-wave PAW DFT on slabs in the DFT code, with no zero-point terms. A learned potential proposed the structures, r²SCAN+rVV10 converged them, and any other method is a single point on those. This sort of step missed our check against measurements. Against 2 measured activation energies of water's and methanol's sticking on Si(001), with zero-point terms added, r²SCAN+rVV10 was off by 0.45 eV on average (123% of their mean size), and too low in each. On the same structures the error was 0.27 eV (74%) in HSE06-D3(BJ), 0.33 eV (92%) in rev-vdW-DF2, 0.15 eV (40%) in RPBE. An apparent activation energy of sticking is only a rough measure of the saddle's energy from the gas. No precursor was checked. RPBE has no dispersion term, so can put a state that dispersion binds, as it does a large adsorbed molecule, far too high. The methods' agreement is therefore also counted without it."}], "members": [{"member": "bare TiN(100)", "note": "Its own record lists a doubt. The program warned of one of its states in rev-vdW-DF2 and RPBE.", "r²SCAN+rVV10": 0.41, "rev-vdW-DF2": 0.45, "RPBE": 1.64}, {"member": "bare monoclinic HfO₂(-111)", "r²SCAN+rVV10": 0.48, "HSE06-D3(BJ)": 0.48, "rev-vdW-DF2": 0.44, "RPBE": 1.12, "ωB97M-V": 0.48}, {"member": "bare α-Al₂O₃(0001)", "r²SCAN+rVV10": 0.47, "HSE06-D3(BJ)": 0.53, "rev-vdW-DF2": 0.42, "RPBE": 0.61, "ωB97M-V": 0.47}], "agreement": {"margin": 0.03, "all methods but RPBE": {"on_each_member's_sign": {"agree": 3, "disagree": 0}, "on_each_pair's_order": {"agree": 0, "disagree": 0, "too_close_to_tell": 3}}, "all methods": {"on_each_member's_sign": {"agree": 3, "disagree": 0}, "on_each_pair's_order": {"agree": 0, "disagree": 3}}, "rev-vdW-DF2 against r²SCAN+rVV10": {"on_each_member's_sign": {"agree": 3, "disagree": 0}, "on_each_pair's_order": {"agree": 0, "disagree": 0, "too_close_to_tell": 3}, "mean_difference": -0.0167, "mean_absolute_difference_as_percent_of_the_mean_size": 9.6, "mean_absolute_difference_in_changes_between_members_as_percent_of_their_mean_size": 128.6}, "HSE06-D3(BJ) against r²SCAN+rVV10": {"on_each_member's_sign": {"agree": 2, "disagree": 0}, "on_each_pair's_order": {"agree": 0, "disagree": 0, "too_close_to_tell": 1}, "mean_difference": 0.03, "mean_absolute_difference_as_percent_of_the_mean_size": 6.3, "mean_absolute_difference_in_changes_between_members_as_percent_of_their_mean_size": null}, "ωB97M-V against r²SCAN+rVV10": {"on_each_member's_sign": {"agree": 2, "disagree": 0}, "on_each_pair's_order": {"agree": 0, "disagree": 0, "too_close_to_tell": 1}, "mean_difference": 0.0, "mean_absolute_difference_as_percent_of_the_mean_size": 0.0, "mean_absolute_difference_in_changes_between_members_as_percent_of_their_mean_size": null}, "RPBE against r²SCAN+rVV10": {"on_each_member's_sign": {"agree": 3, "disagree": 0}, "on_each_pair's_order": {"agree": 0, "disagree": 2, "too_close_to_tell": 1}, "mean_difference": 0.67, "mean_absolute_difference_as_percent_of_the_mean_size": 147.8, "mean_absolute_difference_in_changes_between_members_as_percent_of_their_mean_size": 1557.1}}}, {"quantity": "the saddle's energy from the gas, in eV", "methods_and_checks": [{"for": ["bare TiN(100)"], "about": "Plane-wave PAW DFT on slabs in the DFT code, with no zero-point terms. A learned potential proposed the structures, r²SCAN+rVV10 converged them, and any other method is a single point on those. This sort of step missed our check against measurements. Against 10 barriers from the gas to the dissociation of H₂, CH₄ and NH₃ on elemental metals, derived from experiments, r²SCAN+rVV10 was off by 0.34 eV on average (55% of their mean size), and too low in 9. Of 24 differences over 0.3 eV between those cases, r²SCAN+rVV10 had the right sign in 24, and was off by 0.26 eV (35%) on average. Most of the references are for a rigid face, where ours relaxes. That of H₂ on Ru is on the way in from the gas, where ours is a later saddle. No precursor was checked. RPBE has no dispersion term, so can put a state that dispersion binds, as it does a large adsorbed molecule, far too high. The methods' agreement is therefore also counted without it."}, {"for": ["bare monoclinic HfO₂(-111)", "bare α-Al₂O₃(0001)"], "about": "Plane-wave PAW DFT on slabs in the DFT code, with no zero-point terms. A learned potential proposed the structures, r²SCAN+rVV10 converged them, and any other method is a single point on those. This sort of step missed our check against measurements. Against 2 measured activation energies of water's and methanol's sticking on Si(001), with zero-point terms added, r²SCAN+rVV10 was off by 0.45 eV on average (123% of their mean size), and too low in each. On the same structures the error was 0.27 eV (74%) in HSE06-D3(BJ), 0.33 eV (92%) in rev-vdW-DF2, 0.15 eV (40%) in RPBE. An apparent activation energy of sticking is only a rough measure of the saddle's energy from the gas. No precursor was checked. RPBE has no dispersion term, so can put a state that dispersion binds, as it does a large adsorbed molecule, far too high. The methods' agreement is therefore also counted without it."}], "members": [{"member": "bare TiN(100)", "note": "Its own record lists a doubt.", "rev-vdW-DF2": -0.72, "RPBE": 1.64}, {"member": "bare monoclinic HfO₂(-111)", "r²SCAN+rVV10": -1.49, "HSE06-D3(BJ)": -1.57, "rev-vdW-DF2": -1.16, "RPBE": 1.12, "ωB97M-V": -1.69}, {"member": "bare α-Al₂O₃(0001)", "r²SCAN+rVV10": -2.03, "HSE06-D3(BJ)": -2.2, "rev-vdW-DF2": -1.8, "RPBE": 0.15, "ωB97M-V": -2.13}]}, {"quantity": "the adsorption energy, in eV", "methods_and_checks": [{"for": ["bare TiN(100)"], "about": "Plane-wave PAW DFT on slabs in the DFT code, with no zero-point terms. A learned potential proposed the structures, r²SCAN+rVV10 converged them, and any other method is a single point on those. This sort of step missed our check against measurements. Against 10 barriers from the gas to the dissociation of H₂, CH₄ and NH₃ on elemental metals, derived from experiments, r²SCAN+rVV10 was off by 0.34 eV on average (55% of their mean size), and too low in 9. Of 24 differences over 0.3 eV between those cases, r²SCAN+rVV10 had the right sign in 24, and was off by 0.26 eV (35%) on average. Most of the references are for a rigid face, where ours relaxes. That of H₂ on Ru is on the way in from the gas, where ours is a later saddle. No precursor was checked. RPBE has no dispersion term, so can put a state that dispersion binds, as it does a large adsorbed molecule, far too high. The methods' agreement is therefore also counted without it."}, {"for": ["bare monoclinic HfO₂(-111)", "bare α-Al₂O₃(0001)"], "about": "Plane-wave PAW DFT on slabs in the DFT code, with no zero-point terms. A learned potential proposed the structures, r²SCAN+rVV10 converged them, and any other method is a single point on those. This sort of step missed our check against measurements. Against 2 measured activation energies of water's and methanol's sticking on Si(001), with zero-point terms added, r²SCAN+rVV10 was off by 0.45 eV on average (123% of their mean size), and too low in each. On the same structures the error was 0.27 eV (74%) in HSE06-D3(BJ), 0.33 eV (92%) in rev-vdW-DF2, 0.15 eV (40%) in RPBE. An apparent activation energy of sticking is only a rough measure of the saddle's energy from the gas. No precursor was checked. RPBE has no dispersion term, so can put a state that dispersion binds, as it does a large adsorbed molecule, far too high. The methods' agreement is therefore also counted without it."}], "members": [{"member": "bare TiN(100)", "note": "Its own record lists a doubt. The program warned of one of its states in rev-vdW-DF2 and RPBE.", "r²SCAN+rVV10": -1.43, "rev-vdW-DF2": -1.17, "RPBE": 0.9}, {"member": "bare monoclinic HfO₂(-111)", "r²SCAN+rVV10": -1.97, "HSE06-D3(BJ)": -2.05, "rev-vdW-DF2": -1.6, "RPBE": 0.53, "ωB97M-V": -2.17}, {"member": "bare α-Al₂O₃(0001)", "r²SCAN+rVV10": -2.51, "HSE06-D3(BJ)": -2.74, "rev-vdW-DF2": -2.22, "RPBE": -0.46, "ωB97M-V": -2.6}], "agreement": {"margin": 0.03, "all methods but RPBE": {"on_each_member's_sign": {"agree": 3, "disagree": 0}, "on_each_pair's_order": {"agree": 3, "disagree": 0}}, "all methods": {"on_each_member's_sign": {"agree": 1, "disagree": 2}, "on_each_pair's_order": {"agree": 3, "disagree": 0}}, "rev-vdW-DF2 against r²SCAN+rVV10": {"on_each_member's_sign": {"agree": 3, "disagree": 0}, "on_each_pair's_order": {"agree": 3, "disagree": 0}, "mean_difference": 0.307, "mean_absolute_difference_as_percent_of_the_mean_size": 15.6, "mean_absolute_difference_in_changes_between_members_as_percent_of_their_mean_size": 10.2}, "HSE06-D3(BJ) against r²SCAN+rVV10": {"on_each_member's_sign": {"agree": 2, "disagree": 0}, "on_each_pair's_order": {"agree": 1, "disagree": 0}, "mean_difference": -0.155, "mean_absolute_difference_as_percent_of_the_mean_size": 6.9, "mean_absolute_difference_in_changes_between_members_as_percent_of_their_mean_size": 27.8}, "ωB97M-V against r²SCAN+rVV10": {"on_each_member's_sign": {"agree": 2, "disagree": 0}, "on_each_pair's_order": {"agree": 1, "disagree": 0}, "mean_difference": -0.145, "mean_absolute_difference_as_percent_of_the_mean_size": 6.5, "mean_absolute_difference_in_changes_between_members_as_percent_of_their_mean_size": 20.4}, "RPBE against r²SCAN+rVV10": {"on_each_member's_sign": {"agree": 1, "disagree": 2}, "on_each_pair's_order": {"agree": 3, "disagree": 0}, "mean_difference": 2.29, "mean_absolute_difference_as_percent_of_the_mean_size": 116.4, "mean_absolute_difference_in_changes_between_members_as_percent_of_their_mean_size": 41.7}}}, {"quantity": "the reaction energy, in eV", "methods_and_checks": [{"for": ["bare TiN(100)"], "about": "Plane-wave PAW DFT on slabs in the DFT code, with no zero-point terms. A learned potential proposed the structures, r²SCAN+rVV10 converged them, and any other method is a single point on those. This sort of step missed our check against measurements. Against 10 barriers from the gas to the dissociation of H₂, CH₄ and NH₃ on elemental metals, derived from experiments, r²SCAN+rVV10 was off by 0.34 eV on average (55% of their mean size), and too low in 9. Of 24 differences over 0.3 eV between those cases, r²SCAN+rVV10 had the right sign in 24, and was off by 0.26 eV (35%) on average. Most of the references are for a rigid face, where ours relaxes. That of H₂ on Ru is on the way in from the gas, where ours is a later saddle. No precursor was checked. RPBE has no dispersion term, so can put a state that dispersion binds, as it does a large adsorbed molecule, far too high. The methods' agreement is therefore also counted without it."}, {"for": ["bare monoclinic HfO₂(-111)", "bare α-Al₂O₃(0001)"], "about": "Plane-wave PAW DFT on slabs in the DFT code, with no zero-point terms. A learned potential proposed the structures, r²SCAN+rVV10 converged them, and any other method is a single point on those. This sort of step missed our check against measurements. Against 2 measured activation energies of water's and methanol's sticking on Si(001), with zero-point terms added, r²SCAN+rVV10 was off by 0.45 eV on average (123% of their mean size), and too low in each. On the same structures the error was 0.27 eV (74%) in HSE06-D3(BJ), 0.33 eV (92%) in rev-vdW-DF2, 0.15 eV (40%) in RPBE. An apparent activation energy of sticking is only a rough measure of the saddle's energy from the gas. No precursor was checked. RPBE has no dispersion term, so can put a state that dispersion binds, as it does a large adsorbed molecule, far too high. The methods' agreement is therefore also counted without it."}], "members": [{"member": "bare TiN(100)", "note": "Its own record lists a doubt.", "r²SCAN+rVV10": -1.52, "rev-vdW-DF2": -1.19, "RPBE": 0.97}, {"member": "bare monoclinic HfO₂(-111)", "r²SCAN+rVV10": -2.56, "HSE06-D3(BJ)": -2.75, "rev-vdW-DF2": -2.17, "RPBE": -0.34, "ωB97M-V": -2.7}, {"member": "bare α-Al₂O₃(0001)", "r²SCAN+rVV10": -3.01, "HSE06-D3(BJ)": -3.28, "rev-vdW-DF2": -2.72, "RPBE": -0.96, "ωB97M-V": -3.09}], "agreement": {"margin": 0.03, "all methods but RPBE": {"on_each_member's_sign": {"agree": 3, "disagree": 0}, "on_each_pair's_order": {"agree": 3, "disagree": 0}}, "all methods": {"on_each_member's_sign": {"agree": 2, "disagree": 1}, "on_each_pair's_order": {"agree": 3, "disagree": 0}}, "rev-vdW-DF2 against r²SCAN+rVV10": {"on_each_member's_sign": {"agree": 3, "disagree": 0}, "on_each_pair's_order": {"agree": 3, "disagree": 0}, "mean_difference": 0.337, "mean_absolute_difference_as_percent_of_the_mean_size": 14.2, "mean_absolute_difference_in_changes_between_members_as_percent_of_their_mean_size": 6.7}, "HSE06-D3(BJ) against r²SCAN+rVV10": {"on_each_member's_sign": {"agree": 2, "disagree": 0}, "on_each_pair's_order": {"agree": 1, "disagree": 0}, "mean_difference": -0.23, "mean_absolute_difference_as_percent_of_the_mean_size": 8.3, "mean_absolute_difference_in_changes_between_members_as_percent_of_their_mean_size": 17.8}, "ωB97M-V against r²SCAN+rVV10": {"on_each_member's_sign": {"agree": 2, "disagree": 0}, "on_each_pair's_order": {"agree": 1, "disagree": 0}, "mean_difference": -0.11, "mean_absolute_difference_as_percent_of_the_mean_size": 3.9, "mean_absolute_difference_in_changes_between_members_as_percent_of_their_mean_size": 13.3}, "RPBE against r²SCAN+rVV10": {"on_each_member's_sign": {"agree": 2, "disagree": 1}, "on_each_pair's_order": {"agree": 3, "disagree": 0}, "mean_difference": 2.25, "mean_absolute_difference_as_percent_of_the_mean_size": 95.3, "mean_absolute_difference_in_changes_between_members_as_percent_of_their_mean_size": 29.5}}}]}